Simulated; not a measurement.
{"formula": "KRuH2Br8", "space_group": "C2/m", "property": "relaxed structure and formation energy", "method": {"name": "r²SCAN+rVV10", "program": "dft"}, "notes": ["The hull is built from a list of measured and predicted phases of these elements, in the same method. Most of those were relaxed by a learned potential and then loosely by DFT, which in a few left the potential's cell as it was.", "In our tests the cohesive energies of 22 transition metals missed by 0.4 eV per atom on average, and a compound carries its elements' errors in proportion.", "A label such as Br1 counts that element's sites, in the structure's order.", "The formation energy is relative to bcc K, hcp Ru, H₂ molecules and solid Br₂.", "Our list of phases has no other structure of this formula, so none was compared.", "Its gap is called direct or indirect in the zone of the magnetic cell, which is twice as large as the crystal's primitive cell and folds its bands.", "Without a U, the gap in r²SCAN+rVV10 of a compound with moments on an open d shell can be several times too narrow.", "The calculation leaves out spin–orbit coupling, which is strong on Ru, and can change or remove the moments, and with them the order and any gap.", "r²SCAN+rVV10 can choose the wrong magnetic order, or give one to a crystal that really has none."], "caution": "Some of these results are doubtful; see the notes after them.", "structure": {"cell": {"a": 10.638, "b": 7.192, "c": 8.895, "beta": 100.46}, "sites": [["K", "2a", 0, 0, 0], ["Ru", "2c", 0, 0, 0.5], ["H", "4i", 0.2828, 0, 0.7774], ["Br", "4i", 0.2337, 0, 0.5161], ["Br", "4i", 0.3151, 0, 0.9443], ["Br", "8j", 0.0213, 0.2455, 0.6968]], "relaxed_in": "r²SCAN+rVV10", "before_relaxation": {"source": "a calculated one from the Alexandria database", "space_group": "P-1", "cell": {"a": 7.06, "b": 7.331, "c": 9.145, "alpha": 76.51, "beta": 87.46, "gamma": 67.55}, "sites": [["K", "1a", 0, 0, 0], ["Ru", "1b", 0, 0, 0.5], ["H", "2i", 0.2587, 0.4699, 0.8452], ["Br", "2i", 0.1802, 0.7388, 0.3556], ["Br", "2i", 0.2345, 0.1713, 0.4127], ["Br", "2i", 0.2473, 0.783, 0.725], ["Br", "2i", 0.3212, 0.2788, 0.9623]]}}, "values": {"formation_energy_eV_per_atom": -0.551, "energy_above_hull_meV_per_atom": 30, "cohesive_energy_eV_per_atom": 2.56, "band_gap_eV": 0.21, "gap_is_direct": false, "least_direct_gap_eV": 0.29, "density_g_per_cm3": 3.88, "volume_Å3_per_atom": 27.88, "magnetic_order": "antiferromagnetic", "kind_of_order_is_decided_in_this_method": true, "net_moment_μB_per_formula_unit": 0.0, "dimensions_of_bonding": 3, "is_polar": false, "nearest_neighbours_Å": {"H–Br": 1.46, "Ru–Br": 2.46, "K–Br": 3.27}, "neighbours": {"K": "10 Br (4 at 3.27, 2 at 3.48 and 4 at 4.09 Å) [2 more Br at 4.81 Å]", "Ru": "6 Br (2 at 2.46 and 4 at 2.47 Å) [RuBr₆ octahedron]", "H": "1 Br at 1.46 Å, facing 1 Br at 2.29 Å (Br–H···Br 180°)", "Br1": "1 H at 2.29 Å (bonded to another atom) and 1 Ru at 2.46 Å", "Br2": "1 H at 1.46 Å and 3 K (1 at 3.48 and 2 at 4.09 Å)", "Br3": "1 Ru at 2.47 Å and 1 K at 3.27 Å"}, "lowest_mixture_of_other_formulas": [{"formula": "K2RuBr6", "space_group": "I4/mmm", "share_of_atoms": 0.375, "formation_energy_eV_per_atom": -1.124, "structure_is_by_analogy": true}, {"formula": "HBr", "space_group": "Cmc2_1", "share_of_atoms": 0.333, "formation_energy_eV_per_atom": -0.264, "structure_is_from": "the Materials Project"}, {"formula": "RuBr4", "space_group": "Pbca", "share_of_atoms": 0.208, "formation_energy_eV_per_atom": -0.344, "structure_is_by_analogy": true}, {"formula": "Br2", "share_of_atoms": 0.083}], "energy_above_that_mixture_meV_per_atom": 30}, "notes_on_the_results": {"notes": ["DFT reaches this structure both by itself and after a learned potential has taken the relaxation's first steps. No distortion of lower symmetry was looked for, except any that an order of spins or orbitals brings, so the crystal may be unstable against one.", "The crystal's relaxation began in space group P-1 with 12 atoms in the primitive cell, and ended within 0.03 Å of the higher symmetry of space group C2/m.", "The crystal's strongest bonds, judged by their lengths, formed chains before its relaxation, and now form a three-dimensional network. A bond that joins them, K–Br, has shortened from 4.43 to 4.09 Å.", "A non-collinear magnetic order, of which none was calculated, is likely to be lower."], "on_the_method": {"known_error": "On compounds with a large volume per atom in our tests, it missed measured formation enthalpies by 0.06 eV per atom and volumes by 1.7% on average. Its competing phases and elements may have used any of our builds. Put on one zero, their energies agreed within 0.13 meV per atom in nine of ten, but about one magnetic run in fifty ended in another state."}}, "run_times": {"relaxation_and_ground_state": ["The learned potential PET-MAD, first guess at the structure, which DFT may not use (12 atoms): 17 s on 4 vCPUs (AMD EPYC).", "r²SCAN+rVV10 single point, 18 runs (spin-polarised): from 7 s (12 atoms, 48 k-points, light settings) to 26 s (12 atoms, 144 k-points) on 16 vCPUs (Intel Xeon), summing to 4.1 min.", "r²SCAN+rVV10 single point (12 atoms, 48 k-points, light settings): 14 s on 4 vCPUs (Intel Xeon).", "r²SCAN+rVV10 relaxation, 8 runs (spin-polarised): from 10 s (12 atoms, 32 k-points, 2 steps) to 2.0 min (12 atoms, 120 k-points, 14 steps) on 16 vCPUs (Intel Xeon), summing to 5.9 min.", "r²SCAN+rVV10 single point with band energies, 3 runs (24 atoms, 72 k-points, spin-polarised): from 45 s (bands at 15 k-points) to 1.9 min (bands at 155 k-points) on 16 vCPUs (Intel Xeon), summing to 3.5 min.", "Together these used 3.6 vCPU-hours."]}}